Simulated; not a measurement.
{"formula": "Ba4Mn3AmO12", "space_group": "R-3m", "property": "electric field gradients and quadrupole couplings", "method": {"name": "r²SCAN+U (U = 1.7 eV on Mn)", "program": "dft", "known_error": "In our tests on 74 crystals, none a known magnet or with a U, 83 quadrupole couplings lay typically 10% from the measured ones, but small ones can be far off, and in four salts with nearly degenerate d orbitals Fe's Mössbauer splittings were mostly 1.6 to 3 times too large."}, "notes": ["The gradients are for atoms at rest. Vzz is the tensor's principal value of largest size. A coupling is the size of eQVzz/h, for the isotope's tabulated quadrupole moment Q (Stone, IAEA, INDC(NDS)-0833, 2021). A site's number counts its element's sites in the structure's order.", "Spin–orbit coupling is left out, which can move the gradients at and beside Am. In our tests it moved some heavy elements' by next to nothing, and Bi's in Bi₂Se₃ by over half.", "The remaining notes are on the crystal's structure and ground state.", "Nearly all the compounds of Am from which the hull is built are copies of like elements' compounds, so a missing competing phase is likelier than usual.", "A partly filled 5f shell has several states in r²SCAN, and a calculation can end in one that is up to 0.1 eV per atom above the lowest, with another gap and another ranking of the magnetic orders. In our tests against measurement, r²SCAN bound trivalent americium too weakly, by about 0.8 eV for each Am atom, and tetravalent by 0.4. So it can make americium divalent where it really isn't.", "The ground state's moments on americium are the spins alone, without the orbital moments that spin–orbit coupling brings. In trivalent americium, the usual kind, the orbital moment cancels the spin, so americium may really have no moment.", "r²SCAN puts the filled 5f levels of americium too high and the empty ones too low, so the real gap may be much wider than r²SCAN's, as it was by 1.5 to 2 eV in our tests of three dioxides.", "With spin–orbit coupling a gap in r²SCAN+U is usually too narrow, so it needn't be nearer the real one than the gap without.", "r²SCAN+U can choose the wrong magnetic order, or give one to a crystal that really has none."], "caution": "The crystal's structure or ground state is in some doubt; see the notes after the results.", "structure": {"cell": {"a": 5.805, "c": 28.605}, "sites": [["Ba", "6c", 0, 0, 0.2174], ["Ba", "6c", 0, 0, 0.3691], ["Mn", "3a", 0, 0, 0], ["Mn", "6c", 0, 0, 0.0873], ["Am", "3b", 0, 0, 0.5], ["O", "18h", 0.1462, 0.8538, 0.9578], ["O", "18h", 0.157, 0.843, 0.1225]], "relaxed_in": "r²SCAN+U (U = 1.7 eV on Mn)", "starting_structure": "a guess, made by putting other elements into another crystal's structure, with its cell estimated from like compounds, by learned potentials and a fit to DFT's volumes"}, "values": {"sites": {"Ba1": {"Vzz_1e21_V_per_m2": 4.24, "asymmetry": 0.08, "isotope": "137Ba", "quadrupole_coupling_size_MHz": 24.2, "highest_NQR_line_MHz": 12.1}, "Ba2": {"Vzz_1e21_V_per_m2": 6.26, "asymmetry": 0.04, "isotope": "137Ba", "quadrupole_coupling_size_MHz": 35.7, "highest_NQR_line_MHz": 17.9}, "Mn1": {"Vzz_1e21_V_per_m2": -1.66, "asymmetry": 0.31, "Vzz_axis": "at 43° to its shortest bond (to O)", "isotope": "55Mn", "quadrupole_coupling_size_MHz": 13.3, "highest_NQR_line_MHz": 3.91}, "Mn2": {"Vzz_1e21_V_per_m2": -1.01, "asymmetry": 0.28, "Vzz_axis": "towards a neighbouring O", "isotope": "55Mn", "quadrupole_coupling_size_MHz": 8.04, "highest_NQR_line_MHz": 2.38}, "Am": {"Vzz_1e21_V_per_m2": null}, "O1": {"Vzz_1e21_V_per_m2": -7.24, "asymmetry": 0.1, "isotope": "17O", "quadrupole_coupling_size_MHz": 4.48, "highest_NQR_line_MHz": 1.34}, "O2": {"Vzz_1e21_V_per_m2": 6.85, "asymmetry": 0.04, "isotope": "17O", "quadrupole_coupling_size_MHz": 4.24, "highest_NQR_line_MHz": 1.27}}}, "ground_state": {"method": "r²SCAN+U", "program": "dft", "energy_above_hull_meV_per_atom": 0, "magnetic_order": "antiferromagnetic"}, "notes_on_the_results": {"notes": ["In 10²¹ V/m², Vzz comes out as −1.91 (asymmetry 0.28) at Am. That isn't given as a value, since the f shell may be partly filled, and this calculation can't be relied on for which of its orbitals are filled.", "By Löwdin's projections, Mn1's d orbitals hold 5.05 electrons, and dxy + dx²−y² − (dxz + dyz)/2 − dz² is 0.00, with z along the axis of Vzz; Mn2's d orbitals hold 5.01 electrons, and dxy + dx²−y² − (dxz + dyz)/2 − dz² is −0.03, with z along the axis of Vzz. These counts move charge from anions to cations, so they compare only between sites with like neighbours, and to about 0.03 electron. A positive imbalance makes Vzz more positive, but uneven p orbitals, which aren't counted, often outweigh it.", "The gradients are those of the magnetic state, whose order, uneven filling of the orbitals or slight distortion can give a site a gradient or an asymmetry that the structure's symmetry forbids. Where it makes a site's atoms differ, the largest is given. Vzz runs from −7.24 to −6.81 at O1 and from +5.75 to +6.85 at O2. An NQR line leaves out the hyperfine field of that order, which would split it.", "The remaining notes are on the crystal's structure and ground state.", "In its magnetic order, a distortion strains the crystal by up to 0.3% and shifts atoms by up to 0.08 Å, which is averaged out in the structure that is given.", "The ground state's band edges weren't searched for again with spin–orbit coupling, so its gap with that may be too wide."]}, "run_times": {"this_property": ["r²SCAN+U single point with electric field gradients (40 atoms, 80 k-points, spin-polarised): 45 s on 16 vCPUs (AMD EPYC).", "r²SCAN+U single point (40 atoms, 80 k-points, spin-polarised): 60 s on 16 vCPUs (AMD EPYC).", "Together these used 28 vCPU-minutes."]}}